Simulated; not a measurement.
{"material": "amorphous SiO₂/largely crystalline HfO₂ with an oxide layer of 50% Mg and 50% W, at 3.6×10¹⁴ cations/cm²", "family": "thinner and thicker dipole layers between amorphous silica and largely crystalline hafnia", "design": {"dopant": "Mg", "codopant": "W", "share": 50, "cations": 4}, "added_cations_1e14_per_cm2": {"Mg": 1.81, "W": 1.81}, "method": "Learned potentials made this structure. NEP89 quenched the two films, and PET-MAD relaxed them, and then, with every mass set to 25 u, melted the middle of the stack at 5000 K, held it at 3200 K for 4.5 ps, cooled it to 1400 K in 9 ps and then to 100 K, and relaxed it. r²SCAN at 500 eV (PAW, Γ point, dipole correction) then relaxed it for up to 12 steps, towards 0.12 eV/Å. Atoms tagged 0 stayed where the potentials put them, and those tagged 2 moved as one body. The undoped stacks' and crystalline oxides' values were calculated beforehand in the DFT code, with the same PAW files. A threshold shift is the vacuum step of a blank, which is the same stack with a layer of HfO₂, less this stack's. The blank's layer has as many cations as this one. What HSE06 adds to the blank is taken from a blank with eight. No cell was tested for whether bonds still join the silica to the hafnia.", "check_against_measurements": "At this dose the method failed its check. With La, Al and Y, mean shifts from the blank were 0.165 V off, where predicting no shift gives 0.166, though the three came out in the measured order. From the stack with no layer, which wasn't the check's zero, they were 0.05 V off. The measured values were interpolated or scaled from other doses, and the other elements and quantities are unchecked at this one. Measured with Mg alone, in other stacks: −0.2 V (Ritzenthaler et al., ICICDT 2015) and −0.5 V (Sato et al., VLSI Symposium 2008), both at unknown doses. No measured shift was compared for W.", "limits": "There is no silicon channel, gate metal or fixed charge, and the layer was put at the interface by hand. The potentials have no explicit long-range electrostatics. PET-MAD's energies favour large dipoles more than r²SCAN's do, so it probably exaggerates differences between layers. The slab's free faces can set its gap. The melt's height is fixed by an assumed volume for each oxide, which the added thickness mostly repeats.", "note": "This is one small glass. Its step scatters from glass to glass by 0.6 to 1.2 V, depending on the layer, so only the mean of many is a prediction. A state's shares are as the DFT code divides it among the atoms, and another division would give other shares.", "zero_of_the_shifts": "The blank only adds HfO₂ to HfO₂, which should shift nothing, yet its vacuum step lies 0.21 ± 0.05 V from that of the stack with no layer, for an unknown cause. So the zero of these shifts is unsure by about that much, and those from the blank were mostly more negative than the measured ones.", "threshold_shift_of_all_cells_V": {"mean": -0.209, "standard_error": 0.069, "cells": 128, "mean_from_the_stack_with_no_layer": 0.004}, "r2SCAN": {"vacuum_step_hafnia_less_silica_eV": -0.174, "slab_gap_eV": 3.17, "highest_filled_state_shares": {"O": 0.94, "Si": 0.0, "Hf": 0.05, "Mg": 0.01, "W": 0.0}, "lowest_empty_state_shares": {"O": 0.38, "Si": 0.01, "Hf": 0.1, "Mg": 0.0, "W": 0.51}, "threshold_shift_V": -1.077, "largest_force_left_eV_per_angstrom": 0.102, "dopants": {"Mg": {"effective_coordination_number": 4.19, "oxygen_bond_angstrom": 1.974, "share_of_its_oxygens_on_Si": 0.33, "share_of_its_oxygens_on_Hf": 0.56}, "W": {"effective_coordination_number": 4.4, "oxygen_bond_angstrom": 1.822, "share_of_its_oxygens_on_Si": 0.11, "share_of_its_oxygens_on_Hf": 0.67}}, "Si_O_Si_bridges": 46, "oxygens_on_one_Si": 4, "O_O_bonds": 0}, "structure_from_the_learned_potentials": {"cell_angstrom": [10.5, 10.5, 28.0], "elements": "O O Si O O O O O O Si Si Si Si O O Si O Si O O O Si Si O O Si O O Si O O O O Si O Si Si O O Si O O O O O O O O Si O O O Si O O O O Si Si Si Si O Si Si O O O O O Si O O Hf O O Hf O Hf Hf O O O Hf Hf O O Hf O Hf O Hf O O O Hf O Hf O O O O O Hf O O O O O O O O O O O O O O O O Hf O O Hf Hf O O O Hf O O Hf Hf O O O Hf O O Hf Hf O Hf Hf Hf O Mg Mg O W O W O O O O O", "tags": "110010010100100011101110111010101001111001101001011001010110000100111010212121212121211122222212111112212222111211112111111211222211222212212122111111111111", "positions_angstrom": [[10.423, 2.897, 12.786], [4.464, 8.633, 9.88], [0.344, 5.976, 6.212], [9.718, 9.804, 5.4], [3.87, 3.245, 10.51], [4.152, 6.838, 7.898], [7.251, 0.693, 5.284], [8.788, 4.334, 11.207], [0.529, 8.757, 7.519], [7.158, 10.269, 11.349], [0.458, 9.596, 8.891], [3.5, 6.407, 6.472], [5.136, 5.95, 11.667], [6.832, 5.11, 6.762], [0.654, 3.058, 7.943], [5.507, 4.121, 6.63], [7.004, 10.342, 9.75], [9.532, 8.464, 11.273], [7.824, 5.646, 9.146], [6.113, 8.684, 7.904], [2.286, 1.454, 10.0], [5.134, 3.913, 9.729], [8.06, 5.691, 10.756], [4.323, 5.068, 6.015], [0.274, 8.348, 12.323], [2.17, 0.094, 10.896], [0.811, 4.982, 11.389], [5.189, 3.599, 8.138], [0.948, 2.044, 9.179], [5.562, 2.706, 5.758], [5.142, 2.342, 12.684], [8.28, 10.356, 7.488], [7.424, 1.248, 11.893], [6.818, 10.139, 8.171], [4.544, 0.043, 5.368], [1.171, 1.951, 13.087], [3.912, 3.252, 12.123], [5.839, 9.594, 11.97], [9.725, 9.057, 9.779], [5.759, 1.071, 5.922], [3.595, 9.379, 7.519], [4.435, 7.352, 12.085], [6.407, 3.355, 10.625], [9.48, 6.137, 7.141], [2.551, 2.735, 12.769], [8.721, 3.647, 7.492], [3.735, 7.748, 5.51], [1.698, 9.385, 9.935], [0.486, 8.895, 5.885], [10.463, 2.594, 10.295], [9.111, 6.891, 11.158], [1.92, 6.02, 6.689], [4.563, 8.34, 8.323], [6.764, 6.037, 11.684], [1.916, 9.595, 5.44], [4.901, 5.488, 10.117], [0.292, 7.362, 5.315], [4.523, 8.851, 11.462], [6.67, 2.644, 12.114], [8.717, 0.44, 6.016], [3.476, 9.358, 5.89], [0.119, 4.393, 5.733], [10.071, 3.192, 6.727], [10.308, 3.776, 11.394], [9.642, 1.796, 6.015], [0.574, 0.648, 8.515], [3.334, 9.922, 11.814], [1.106, 0.542, 12.098], [7.456, 3.427, 13.263], [8.234, 5.179, 7.629], [8.369, 9.366, 11.896], [5.866, 0.78, 7.518], [6.621, 5.992, 21.189], [9.254, 5.383, 13.938], [4.872, 7.105, 20.898], [6.72, 1.753, 17.425], [6.62, 4.618, 22.661], [4.845, 4.72, 18.664], [1.374, 3.328, 22.289], [6.666, 5.808, 19.064], [3.123, 4.619, 22.66], [6.685, 0.286, 18.992], [8.372, 8.578, 22.285], [1.51, 4.724, 18.541], [1.375, 9.833, 20.702], [2.018, 8.526, 15.072], [8.248, 4.584, 18.554], [3.279, 3.402, 18.498], [3.121, 5.992, 21.186], [3.122, 9.868, 22.661], [10.122, 0.745, 21.185], [10.122, 4.621, 22.662], [3.122, 2.178, 22.716], [6.622, 7.428, 22.714], [0.814, 9.674, 13.924], [1.374, 4.582, 20.705], [6.626, 7.039, 16.54], [10.107, 5.349, 18.991], [8.164, 5.22, 16.603], [3.534, 3.016, 15.711], [4.814, 0.851, 17.175], [8.37, 4.583, 20.706], [8.372, 3.328, 22.288], [10.31, 8.566, 18.681], [10.122, 2.18, 22.713], [3.121, 7.427, 22.711], [4.872, 1.856, 20.898], [10.122, 7.431, 22.713], [8.632, 2.71, 18.016], [1.33, 0.532, 16.98], [6.454, 2.974, 15.767], [8.37, 9.832, 20.701], [0.996, 3.068, 17.474], [8.314, 0.397, 16.84], [4.44, 4.764, 12.635], [3.024, 0.645, 19.085], [8.372, 7.107, 20.897], [3.139, 5.837, 19.124], [1.285, 6.03, 14.116], [4.681, 9.722, 18.512], [2.976, 8.749, 18.075], [3.838, 6.17, 14.916], [10.06, 1.73, 16.975], [6.622, 0.742, 21.188], [9.246, 2.968, 15.461], [6.284, 3.27, 18.611], [10.121, 9.871, 22.654], [1.373, 8.578, 22.285], [4.872, 9.83, 20.704], [1.374, 1.859, 20.898], [4.996, 4.251, 15.184], [1.379, 9.735, 18.585], [4.873, 4.58, 20.703], [6.623, 2.178, 22.714], [6.623, 9.869, 22.66], [4.872, 8.576, 22.287], [5.17, 5.351, 16.82], [8.372, 1.859, 20.897], [3.122, 0.742, 21.189], [2.931, 1.884, 17.246], [1.372, 7.108, 20.896], [8.61, 9.58, 18.565], [10.121, 5.993, 21.189], [4.873, 3.327, 22.287], [8.165, 8.186, 17.221], [0.081, 6.256, 12.627], [8.041, 9.327, 15.558], [1.105, 1.158, 14.465], [2.245, 6.73, 15.367], [6.615, 5.431, 14.676], [8.171, 4.337, 14.828], [1.653, 5.97, 16.876], [5.582, 8.18, 17.816], [6.584, 8.216, 15.081], [10.065, 0.63, 18.929], [9.678, 9.56, 14.686]]}, "structure_after_r2SCAN": {"cell_angstrom": [10.5, 10.5, 28.0], "elements": "O O Si O O O O O O Si Si Si Si O O Si O Si O O O Si Si O O Si O O Si O O O O Si O Si Si O O Si O O O O O O O O Si O O O Si O O O O Si Si Si Si O Si Si O O O O O Si O O Hf O O Hf O Hf Hf O O O Hf Hf O O Hf O Hf O Hf O O O Hf O Hf O O O O O Hf O O O O O O O O O O O O O O O O Hf O O Hf Hf O O O Hf O O Hf Hf O O O Hf O O Hf Hf O Hf Hf Hf O Mg Mg O W O W O O O O O", "tags": "110010010100100011101110111010101001111001101001011001010110000100111010212121212121211122222212111112212222111211112111111211222211222212212122111111111111", "positions_angstrom": [[10.386, 2.933, 12.787], [4.455, 8.651, 9.874], [0.344, 5.976, 6.212], [9.718, 9.804, 5.4], [3.839, 3.291, 10.48], [4.152, 6.838, 7.898], [7.251, 0.693, 5.284], [8.784, 4.371, 11.182], [0.529, 8.757, 7.519], [7.123, 10.338, 11.345], [0.458, 9.596, 8.891], [3.5, 6.407, 6.472], [5.12, 5.98, 11.65], [6.832, 5.11, 6.762], [0.654, 3.058, 7.943], [5.507, 4.121, 6.63], [6.984, 10.383, 9.74], [9.484, 8.516, 11.247], [7.809, 5.664, 9.125], [6.113, 8.684, 7.904], [2.314, 1.448, 9.964], [5.12, 3.946, 9.728], [8.042, 5.72, 10.738], [4.323, 5.068, 6.015], [0.204, 8.428, 12.308], [2.148, 0.107, 10.887], [0.781, 5.065, 11.466], [5.189, 3.599, 8.138], [0.963, 2.047, 9.183], [5.562, 2.706, 5.758], [5.101, 2.344, 12.619], [8.28, 10.356, 7.488], [7.408, 1.312, 11.893], [6.818, 10.139, 8.171], [4.544, 0.043, 5.368], [1.151, 1.994, 13.046], [3.892, 3.285, 12.099], [5.8, 9.665, 11.948], [9.696, 9.09, 9.749], [5.759, 1.071, 5.922], [3.595, 9.379, 7.519], [4.432, 7.384, 12.074], [6.392, 3.405, 10.625], [9.48, 6.137, 7.141], [2.518, 2.784, 12.719], [8.721, 3.647, 7.492], [3.735, 7.748, 5.51], [1.687, 9.383, 9.934], [0.486, 8.895, 5.885], [10.534, 2.669, 10.307], [9.075, 6.941, 11.115], [1.92, 6.02, 6.689], [4.563, 8.34, 8.323], [6.744, 6.075, 11.645], [1.916, 9.595, 5.44], [4.886, 5.524, 10.094], [0.292, 7.362, 5.315], [4.502, 8.884, 11.46], [6.637, 2.703, 12.133], [8.717, 0.44, 6.016], [3.476, 9.358, 5.89], [0.119, 4.393, 5.733], [10.071, 3.192, 6.727], [10.306, 3.836, 11.415], [9.642, 1.796, 6.015], [0.574, 0.648, 8.515], [3.297, 9.932, 11.807], [1.06, 0.596, 12.039], [7.378, 3.506, 13.288], [8.234, 5.179, 7.629], [8.327, 9.418, 11.868], [5.866, 0.78, 7.518], [6.45, 6.462, 21.26], [9.074, 5.537, 13.892], [4.701, 7.576, 20.969], [6.555, 2.187, 17.509], [6.448, 5.089, 22.732], [4.677, 5.203, 18.726], [1.202, 3.798, 22.36], [6.504, 6.288, 19.096], [2.952, 5.09, 22.73], [6.52, 0.744, 19.07], [8.201, 9.049, 22.356], [1.347, 5.157, 18.636], [1.203, 10.304, 20.773], [1.994, 8.823, 15.139], [8.084, 5.043, 18.594], [3.133, 3.879, 18.518], [2.949, 6.462, 21.257], [2.95, 10.339, 22.732], [9.951, 1.216, 21.256], [9.95, 5.092, 22.732], [2.951, 2.648, 22.786], [6.451, 7.898, 22.784], [0.696, 9.774, 13.913], [1.202, 5.053, 20.776], [6.472, 7.468, 16.694], [9.933, 5.803, 19.036], [7.935, 5.57, 16.595], [3.344, 3.37, 15.716], [4.647, 1.31, 17.264], [8.199, 5.054, 20.777], [8.201, 3.798, 22.359], [10.15, 9.032, 18.774], [9.951, 2.65, 22.784], [2.95, 7.898, 22.782], [4.701, 2.327, 20.969], [9.951, 7.901, 22.784], [8.449, 3.153, 18.129], [1.153, 0.983, 17.052], [6.297, 3.339, 15.811], [8.199, 10.303, 20.772], [0.83, 3.509, 17.571], [8.178, 0.788, 16.919], [4.402, 4.804, 12.603], [2.847, 1.126, 19.151], [8.2, 7.578, 20.968], [2.97, 6.293, 19.197], [0.991, 6.402, 14.24], [4.508, 10.201, 18.605], [2.818, 9.189, 18.251], [3.634, 6.39, 14.803], [9.885, 2.154, 17.129], [6.45, 1.213, 21.259], [9.064, 3.263, 15.554], [6.096, 3.74, 18.633], [9.95, 10.342, 22.725], [1.202, 9.049, 22.356], [4.7, 10.3, 20.775], [1.202, 2.33, 20.969], [4.808, 4.62, 15.246], [1.222, 10.193, 18.668], [4.702, 5.051, 20.774], [6.451, 2.648, 22.785], [6.451, 10.34, 22.731], [4.701, 9.046, 22.358], [4.998, 5.786, 16.838], [8.2, 2.329, 20.968], [2.95, 1.213, 21.26], [2.752, 2.331, 17.312], [1.2, 7.578, 20.967], [8.444, 10.014, 18.66], [9.95, 6.464, 21.26], [4.702, 3.797, 22.358], [8.014, 8.579, 17.355], [-0.044, 6.343, 12.639], [7.944, 9.682, 15.64], [1.112, 1.196, 14.41], [2.107, 7.024, 15.397], [6.425, 5.62, 14.512], [7.956, 4.58, 14.842], [1.566, 6.346, 16.95], [5.403, 8.681, 17.848], [6.494, 8.529, 15.16], [9.892, 1.088, 19.032], [9.582, 9.682, 14.722]]}, "run_times": ["melt and quench of 2 cells with the learned potential PET-MAD, 64 runs (156 atoms): 2,168 to 6,032 s each on 4 vCPUs (AMD EPYC, Intel Xeon).", "r²SCAN relaxation, 128 runs (156 atoms): 76 to 901 s each on 16 vCPUs (AMD EPYC, Intel Xeon).", "HSE06 single point, 4 runs (156 atoms): 387 to 695 s each on 16 vCPUs (AMD EPYC)."]}